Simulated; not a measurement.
{"formula": "C15H14N2", "space_group": "Fdd2", "property": "Bader charges", "method": {"name": "r²SCAN+rVV10, with Bader's analysis of the density", "program": "our DFT code", "known_error": "In our tests on over 100 crystals, our DFT code's and VASP's mean charges of an element differed by 0.01 e in the median, and by about 0.3 e at most, in perchlorates, where our DFT code's match a calculation with all the electrons."}, "notes": ["Sites are numbered by element in the order of the structure's list, and are given only where an element's atoms differ by 0.05 e or more.", "A Bader charge is not an oxidation state: in a salt it's usually smaller, and in an alloy it also counts how the atoms share the space.", "Our own script averages the atoms' charges, and gives any maximum of the density on a bond between two like atoms of a non-metal or metalloid to those atoms.", "The remaining notes are on the crystal's structure and ground state.", "In a crystal of molecules, the gap in r²SCAN+rVV10 was typically 35 to 45% narrower than by G₀W₀ in our tests."], "values": {"mean_charges_e": {"C": 0.12, "H": 0.06, "N": -1.29}, "charges_of_unlike_sites_e": {"C1": 0.91, "C2": 0.07, "C3": -0.02, "C4": -0.02, "C5": 0.47, "C6": -0.02, "C7": -0.03, "C8": -0.04, "C9": -0.05, "C10": 0.34, "H1": 0.08, "H2": 0.07, "H3": 0.03, "H4": 0.05, "H5": 0.06, "H6": 0.07, "H7": 0.02}, "mean_basin_volumes_Å3": {"C": 10.3, "H": 6.1, "N": 16.7}}, "structure": {"cell": {"a": 9.17, "b": 15.884, "c": 15.057}, "sites": [["C", "8a", 0, 0, 0], ["C", "8a", 0, 0, 0.0941], ["C", "8a", 0, 0, 0.2804], ["C", "8a", 0, 0, 0.3777], ["C", "8a", 0, 0, 0.5663], ["C", "16b", 0.016, 0.4241, 0.6408], ["C", "16b", 0.0176, 0.4247, 0.7326], ["C", "16b", 0.0995, 0.451, 0.9259], ["C", "16b", 0.1022, 0.4518, 0.0177], ["C", "16b", 0.1222, 0.4653, 0.2055], ["H", "16b", 0.0267, 0.3653, 0.6051], ["H", "16b", 0.0302, 0.3657, 0.7678], ["H", "16b", 0.0249, 0.2401, 0.9299], ["H", "16b", 0.0679, 0.1637, 0.8025], ["H", "16b", 0.0716, 0.163, 0.6403], ["H", "16b", 0.1121, 0.4832, 0.275], ["H", "16b", 0.1232, 0.1464, 0.9512], ["N", "8a", 0, 0, 0.6569], ["N", "8a", 0, 0, 0.9231]], "relaxed_in": "r²SCAN+rVV10", "starting_structure": "a measured one from the Crystallography Open Database"}, "ground_state": {"method": "r²SCAN+rVV10", "program": "our DFT code", "energy_above_hull_meV_per_atom": 178, "magnetic_order": "none"}, "notes_on_the_results": {"notes": ["The remaining notes are on the crystal's structure and ground state.", "Its volume ends 7% smaller than in the measured structure from which it began. The calculation leaves out thermal and zero-point expansion."]}, "run_times": {"this_property": ["Our DFT code, r²SCAN+rVV10 single point with Bader charges (62 atoms, 72 k-points): 30 s on 16 vCPUs (AMD EPYC)."]}}